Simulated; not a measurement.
{"formula": "MoO3", "space_group": "Pnma", "property": "the gap in a hybrid whose exact exchange follows the crystal's screening at every distance", "method": {"name": "a range-separated dielectric-dependent hybrid, starting from the crystal as relaxed in r²SCAN+rVV10", "program": "dft", "run_in": "DD-RSH-CAM with spin–orbit coupling", "in_general": "DD-RSH-CAM (Chen et al., 2018, Phys. Rev. Materials 2, 073803) has full exact exchange at short range, and at long range a share 1/ε∞, by r²SCAN. Elements beyond Ni bring spin–orbit coupling, except beside some lanthanides. Zero-point motion is omitted. On 37 semiconductors without O or Cu, at measured cells, its mean error was 0.16 eV, and plain HSE06's 0.22. Many oxides' gaps are 0.5 to 1 eV too wide. The DFT code gives the permittivity, the screening and the levels. Our own scripts fit the range, and find the band edges, taking levels between the k-mesh's points from a like hybrid of shorter range.", "caveats": ["Where a band edge is made of d levels whose shell isn't full, DD-RSH-CAM's gap can be far too wide: by 1 to 3 eV in the monoxides from MnO to NiO (Liu et al., 2020, J. Phys.: Condens. Matter 32, 015502). In our tests it is 0.7 eV too wide in TiO₂, whose shell is empty, and in LiCoO₂, whose cobalt has no moment, it is 6.5 eV where HSE06 gives 4.2."]}, "notes": ["Where a band edge is made of d levels whose shell isn't full, DD-RSH-CAM's gap can be far too wide: by 1 to 3 eV in the monoxides from MnO to NiO (Liu et al., 2020, J. Phys.: Condens. Matter 32, 015502). In our tests it is 0.7 eV too wide in TiO₂, whose shell is empty, and in LiCoO₂, whose cobalt has no moment, it is 6.5 eV where HSE06 gives 4.2."], "structure": {"cell": {"a": 13.766, "b": 3.677, "c": 3.907}, "sites": [["Mo", "4c", 0.105, 0.25, 0.0779], ["O", "4c", 0.0889, 0.25, 0.5205], ["O", "4c", 0.2256, 0.25, 0.0345], ["O", "4c", 0.4338, 0.25, 0.4999]], "relaxed_in": "r²SCAN+rVV10", "starting_structure": "a measured one from the Crystallography Open Database"}, "values": {"band_gap_by_DD-RSH-CAM_in_eV": 4.17, "excess_of_the_least_direct_gap_over_the_band_gap_by_DD-RSH-CAM_in_eV": 1.03, "electronic_permittivity_by_r²SCAN": 5.06, "inverse_range_of_the_screening_in_Å⁻¹": 1.37}, "notes_on_the_results": {"notes": ["The DFT code calculated the crystal as relaxed in r²SCAN+rVV10, with no atom moved, and made its orbitals self-consistent in the dielectric-dependent hybrid DD-RSH-CAM. Here its share of exact exchange falls from 100% at short range to 19.7% at long range, and the rest is PBE's. The share is half way down when two electrons are 0.35 Å apart.", "The share at long range is the inverse of the electronic permittivity, which by perturbation theory in r²SCAN is 5.06, the mean of the principal values 4.15, 5.26 and 5.78.", "The inverse range, μ = 1.37 Å⁻¹, is fitted to the screening, as calculated at 826 wavevectors in the random-phase approximation on r²SCAN's bands.", "Band gap in DD-RSH-CAM, with spin–orbit coupling: 4.17 eV, indirect, from the zone-boundary point k = (0, 0.5, 0.5) to Γ. The least direct gap is 5.21 eV, at Γ. Without the coupling the band gap is the same. Here k is in the reciprocal axes of the conventional cell."]}, "run_times": {"this_calculation": ["r²SCAN DFPT permittivity and Born charges with their ground state (16 atoms, 50 k-points, 144-point k-mesh for the field's response in a reduced basis): 2.3 min on 16 vCPUs (AMD EPYC).", "RPA@r²SCAN dielectric matrix at one q-point with its ground state (16 atoms, 4 k-points, 825 empty bands, 150 eV screening cutoff): 9 s on 16 vCPUs (AMD EPYC).", "DD-RSH-CAM single point (16 atoms, 50 k-points): 31 s on 16 vCPUs (AMD EPYC).", "DD-RSH-CAM's screened stand-in single point with band energies (16 atoms, 50 k-points, bands at 5 k-points): 52 s on 16 vCPUs (AMD EPYC).", "r²SCAN+SOC single point with band energies (16 atoms, 32 k-points, with a search for the band edges over many further k-points): 2.5 min on 16 vCPUs (AMD EPYC).", "DD-RSH-CAM+SOC single point (16 atoms, 50 k-points): 6.8 min on 16 vCPUs (AMD EPYC).", "DD-RSH-CAM's screened stand-in+SOC single point with band energies (16 atoms, 50 k-points, bands at 1 k-point): 12 min on 16 vCPUs (AMD EPYC).", "Together these used 6.7 vCPU-hours."]}}